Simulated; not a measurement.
{"material": "amorphous La₂O₃ on GaN", "family": "amorphous insulators on GaN and silicon carbide", "design": {"channel": "GaN", "host": "La", "guest": null, "share": 0.3, "nitrogen": 0}, "what": "one cell of amorphous La₂O₃", "formula": "La36O54", "method": "Quenched from the melt with the learned potential PET-MAD, which also gave the vibrations, and relaxed with its cell in r²SCAN (our DFT code). The gap with vibrations is from one snapshot, so its difference from the gap at rest is noisy. A gap is at Γ. It passes over one filled level for every 20 anions, and up to as many empty ones that are spread over fewer than ten atoms. The optical permittivity is from r²SCAN in VASP.", "check_against_measurements": {"summary": "Barriers for holes were compared with 18 photoemission values from three groups, mostly of simple oxides on GaN. A change of insulator within one group's values was 0.63 eV off, against 1.03 eV for predicting no change, but among the metal oxides alone it was hardly better than predicting no change. Barriers for electrons failed the same check (1.6 eV off, no better than no change), and oxynitrides, the interface's own dipole and the other properties are unchecked.", "properties": {"barrier for holes": {"bar": "missed, with an error in a change of 0.63 eV, where 0.5 was allowed and predicting no change gives 1.03", "least_change_taken_as_resolved": "0.65 eV"}}, "failed": {"barrier for electrons": "an error in a change of 1.63 eV, against a bar of 0.50 and 1.60 for predicting no change"}}, "caveats": ["The hybrid's gaps of these glasses can miss those of real films by about 2 eV either way. Silica's is 9.9 eV against a measured 8.9 (Afanas'ev and Stesmans, 2000), and MgO's barriers on GaN are 2.3 eV for holes and 0.1 for electrons, against a measured 1.2 and 2.8 (Supardan and colleagues, 2019)."], "caution": "Some of these results are doubtful; see the notes after them.", "quench_ps": 13.8, "partly_crystallised": false, "density_g_cm3": 6.142, "optical_permittivity_zz": 4.234, "gap_ev": {"r2scan": 3.759, "hse06": 4.727, "dielectric_dependent_pbe0": 5.344, "dielectric_dependent_pbe0_with_vibrations": 4.946}, "cations": {"La": {"anions_around": 6.139, "median_bond_angstrom": 2.461}}, "largest_force_left_ev_angstrom": 0.043, "structure_from_learned_potential": {"lattice_angstrom": [[11.587, 0.0, 0.0], [0.0, 11.587, 0.0], [0.0, 0.0, 11.587]], "sites_fractional": [["La", 0.2158, 0.6436, 0.747], ["La", 0.6596, 0.8322, 0.1131], ["La", 0.9442, 0.0961, 0.7755], ["O", 0.2834, 0.5352, 0.5637], ["O", 0.5093, 0.9984, 0.3188], ["O", 0.3814, 0.3869, 0.7441], ["O", 0.7582, 0.968, 0.2342], ["O", 0.0324, 0.2365, 0.2917], ["La", 0.5426, 0.5222, 0.7516], ["O", 0.8931, 0.7726, 0.0549], ["La", 0.718, 0.344, 0.9554], ["O", 0.3, 0.109, 0.1732], ["O", 0.4823, 0.747, 0.1532], ["O", 0.9235, 0.6944, 0.461], ["La", 0.364, 0.4796, 0.3873], ["O", 0.2886, 0.6168, 0.9537], ["O", 0.2332, 0.8883, 0.0504], ["O", 0.0701, 0.0575, 0.9254], ["O", 0.4379, 0.2038, 0.9361], ["La", 0.4727, 0.2046, 0.7276], ["O", 0.4103, 0.8742, 0.5407], ["O", 0.0562, 0.0073, 0.6383], ["La", 0.5393, 0.5535, 0.1364], ["La", 0.5108, 0.1256, 0.1503], ["La", 0.3392, 0.4078, 0.9463], ["O", 0.7003, 0.6494, 0.6844], ["O", 0.9648, 0.2468, 0.5552], ["La", 0.8511, 0.5703, 0.1178], ["O", 0.4529, 0.9898, 0.7735], ["La", 0.7943, 0.7148, 0.8675], ["O", 0.4358, 0.6961, 0.7584], ["La", 0.1311, 0.6442, 0.4439], ["O", 0.5764, 0.1917, 0.5237], ["La", 0.9286, 0.4943, 0.7119], ["O", 0.6912, 0.1497, 0.0387], ["O", 0.7841, 0.1955, 0.3483], ["La", 0.7589, 0.2562, 0.6183], ["O", 0.6827, 0.6503, 0.0306], ["O", 0.8442, 0.5106, 0.9138], ["La", 0.3889, 0.137, 0.4353], ["O", 0.7785, 0.4315, 0.4922], ["La", 0.0261, 0.3678, 0.9542], ["O", 0.8848, 0.948, 0.4607], ["O", 0.6371, 0.3409, 0.752], ["O", 0.2653, 0.2995, 0.4307], ["La", 0.2093, 0.9282, 0.2449], ["La", 0.6256, 0.0333, 0.8842], ["O", 0.4698, 0.2749, 0.2953], ["O", 0.3432, 0.4592, 0.1565], ["O", 0.3073, 0.1611, 0.6329], ["La", 0.2114, 0.2945, 0.2242], ["La", 0.4673, 0.7958, 0.3667], ["O", 0.4992, 0.9664, 0.0363], ["La", 0.0543, 0.8536, 0.9438], ["O", 0.7342, 0.0808, 0.7142], ["La", 0.6474, 0.3457, 0.346], ["O", 0.6384, 0.819, 0.4817], ["La", 0.5551, 0.8326, 0.6732], ["O", 0.1418, 0.4803, 0.3115], ["O", 0.0961, 0.7538, 0.2618], ["O", 0.5337, 0.467, 0.9454], ["O", 0.8859, 0.2983, 0.7993], ["La", 0.3938, 0.8017, 0.9447], ["La", 0.0324, 0.0878, 0.4458], ["La", 0.2065, 0.3534, 0.6234], ["O", 0.1991, 0.2761, 0.0168], ["La", 0.2021, 0.6138, 0.1488], ["O", 0.8841, 0.305, 0.0703], ["La", 0.9662, 0.3851, 0.4037], ["La", 0.9549, 0.8279, 0.6226], ["O", 0.3134, 0.6716, 0.3363], ["O", 0.0248, 0.9963, 0.2435], ["La", 0.875, 0.1374, 0.174], ["O", 0.9917, 0.6752, 0.7691], ["O", 0.7497, 0.6955, 0.2612], ["O", 0.1473, 0.7751, 0.5953], ["O", 0.224, 0.837, 0.8209], ["O", 0.2217, 0.0139, 0.4285], ["La", 0.6946, 0.0165, 0.4212], ["O", 0.5556, 0.5439, 0.3697], ["O", 0.0477, 0.4818, 0.5546], ["O", 0.901, 0.8999, 0.8141], ["La", 0.2683, 0.0875, 0.9735], ["La", 0.2571, 0.9483, 0.6459], ["La", 0.7281, 0.6354, 0.4598], ["O", 0.0454, 0.5211, 0.0784], ["O", 0.6357, 0.8397, 0.8827], ["O", 0.1225, 0.4499, 0.7886], ["O", 0.6947, 0.428, 0.1656], ["La", 0.9109, 0.8278, 0.287]]}, "structure_after_r2scan": {"lattice_angstrom": [[11.603, -0.049, 0.216], [-0.049, 11.675, -0.113], [0.216, -0.113, 11.709]], "sites_fractional": [["La", 0.2861, 0.5926, 0.7331], ["La", 0.6573, 0.8259, 0.1248], ["La", 0.9409, 0.1069, 0.8167], ["O", 0.2643, 0.5016, 0.5588], ["O", 0.498, 0.9953, 0.3268], ["O", 0.4343, 0.4366, 0.7565], ["O", 0.7558, 0.9558, 0.2354], ["O", 0.0076, 0.2426, 0.2603], ["La", 0.5877, 0.5475, 0.8145], ["O", 0.8921, 0.7819, 0.0476], ["La", 0.7286, 0.3221, 0.9536], ["O", 0.2868, 0.1058, 0.1748], ["O", 0.4829, 0.7419, 0.1631], ["O", 0.9117, 0.7054, 0.4663], ["La", 0.3503, 0.4642, 0.3832], ["O", 0.315, 0.5998, 0.9543], ["O", 0.2169, 0.8108, 0.0688], ["O", 0.0695, 0.0194, 0.9389], ["O", 0.4311, 0.1945, 0.8937], ["La", 0.4777, 0.2314, 0.7001], ["O", 0.3918, 0.8269, 0.5604], ["O", 0.0474, 0.022, 0.6449], ["La", 0.5491, 0.5423, 0.1484], ["La", 0.4995, 0.1173, 0.1671], ["La", 0.3526, 0.3948, 0.9469], ["O", 0.729, 0.6729, 0.6868], ["O", 0.9581, 0.2554, 0.5156], ["La", 0.8547, 0.5785, 0.1022], ["O", 0.5207, 0.0249, 0.705], ["La", 0.7873, 0.7617, 0.8728], ["O", 0.4568, 0.6916, 0.7682], ["La", 0.1231, 0.6471, 0.46], ["O", 0.6032, 0.2127, 0.5248], ["La", 0.8979, 0.5304, 0.7149], ["O", 0.6678, 0.1442, 0.0559], ["O", 0.7586, 0.1835, 0.3195], ["La", 0.7821, 0.2735, 0.6218], ["O", 0.6723, 0.646, 0.0139], ["O", 0.863, 0.4883, 0.9208], ["La", 0.3618, 0.1378, 0.4362], ["O", 0.7746, 0.4353, 0.4747], ["La", 0.0404, 0.3775, 0.9376], ["O", 0.8738, 0.9642, 0.4643], ["O", 0.7176, 0.4159, 0.7404], ["O", 0.2075, 0.2567, 0.4194], ["La", 0.2034, 0.92, 0.2376], ["La", 0.6042, 0.0455, 0.8836], ["O", 0.4536, 0.2746, 0.3116], ["O", 0.3427, 0.4514, 0.1609], ["O", 0.3066, 0.1769, 0.6299], ["La", 0.1974, 0.2882, 0.2099], ["La", 0.4528, 0.7885, 0.3756], ["O", 0.4506, 0.9841, 0.0285], ["La", 0.0754, 0.8277, 0.9333], ["O", 0.7355, 0.1798, 0.7965], ["La", 0.645, 0.3405, 0.3516], ["O", 0.6288, 0.8165, 0.474], ["La", 0.5545, 0.8329, 0.6677], ["O", 0.1412, 0.4787, 0.3218], ["O", 0.0918, 0.7498, 0.2818], ["O", 0.551, 0.4289, 0.9783], ["O", 0.971, 0.3073, 0.7506], ["La", 0.4002, 0.7879, 0.9582], ["La", 0.0366, 0.0932, 0.4368], ["La", 0.1417, 0.3329, 0.6211], ["O", 0.1997, 0.2663, 0.007], ["La", 0.2068, 0.6114, 0.157], ["O", 0.9056, 0.2286, 0.9915], ["La", 0.9622, 0.3964, 0.3824], ["La", 0.9369, 0.8487, 0.623], ["O", 0.3073, 0.658, 0.3456], ["O", 0.0238, 0.9933, 0.2498], ["La", 0.8733, 0.1237, 0.1627], ["O", 0.9681, 0.707, 0.7912], ["O", 0.7464, 0.6937, 0.2547], ["O", 0.1301, 0.7796, 0.6121], ["O", 0.2678, 0.8904, 0.8411], ["O", 0.2224, 0.9912, 0.4296], ["La", 0.6847, 0.0245, 0.4187], ["O", 0.5466, 0.5384, 0.368], ["O", 0.0214, 0.4886, 0.5618], ["O", 0.8371, 0.9354, 0.7909], ["La", 0.2729, 0.078, 0.9637], ["La", 0.2434, 0.9396, 0.6432], ["La", 0.72, 0.634, 0.4576], ["O", 0.0474, 0.5138, 0.0903], ["O", 0.6054, 0.848, 0.8947], ["O", 0.1826, 0.4341, 0.7991], ["O", 0.7225, 0.4285, 0.1692], ["La", 0.9072, 0.8274, 0.2967]]}, "notes_on_the_results": {"known_limit": "Against 12 measured cases on GaN and SiC, ten of this method's conduction edges were within about 0.8 eV, as often high as low. MgO's was about 3 eV too low, and that of an oxide of Al and Ti 1.5 eV too high. So a change in the barrier for electrons between insulators was no better than predicting none. "}, "run_times": ["r²SCAN and HSE06 on the channel's crystal in our DFT code (4 atoms): 11 s on 16 vCPUs (Intel Xeon).", "melt, quench and vibrations of the glass with PET-MAD, 6 runs (90 atoms): 837 to 2,904 s each on 4 vCPUs (AMD EPYC, Intel Xeon).", "r²SCAN relaxation of the glass in our DFT code, 6 runs (90 atoms): 275 to 450 s each on 16 vCPUs (AMD EPYC, Intel Xeon).", "levels of the glass in our DFT code, once with HSE06 and twice with dielectric-dependent PBE0, 6 runs (90 atoms): 260 to 976 s each on 16 vCPUs (AMD EPYC, Intel Xeon).", "melt and quench of the insulator on the channel with PET-MAD, 10 runs (272 atoms): 720 to 1,676 s each on 16 vCPUs (AMD EPYC, Intel Xeon).", "r²SCAN relaxation of the stack in our DFT code, 10 runs (362 atoms): 580 to 2,329 s each on 16 vCPUs (AMD EPYC, Intel Xeon)."]}